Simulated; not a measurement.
{"formula": "Rh6Sn5B2", "space_group": "P-62m", "property": "electric field gradients and quadrupole couplings", "method": {"name": "r²SCAN", "program": "dft", "known_error": "In our tests on 74 crystals, 83 quadrupole couplings of various elements lay typically 10% from the measured ones, and within 25% four times in five, though small ones can be far off."}, "notes": ["The gradients are for atoms at rest. Vzz is the tensor's principal value of largest size. A coupling is the size of eQVzz/h, for the isotope's tabulated quadrupole moment Q (Stone, IAEA, INDC(NDS)-0833, 2021). A site's number counts its element's sites in the structure's order.", "Spin–orbit coupling is left out, which can move the gradients at and beside Sn. In our tests it moved some heavy elements' by next to nothing, and Bi's in Bi₂Se₃ by over half."], "caution": "Some of these results are doubtful; see the notes after them.", "structure": {"cell": {"a": 6.603, "c": 5.582}, "sites": [["Rh", "6i", 0.2523, 0, 0.2471], ["Sn", "2c", "1/3", "2/3", 0], ["Sn", "3g", 0.5971, 0, 0.5], ["B", "1a", 0, 0, 0], ["B", "1b", 0, 0, 0.5]], "relaxed_in": "r²SCAN", "starting_structure": "a measured one from the Crystallography Open Database"}, "values": {"sites": {"Rh": {"Vzz_1e21_V_per_m2": -4.17, "asymmetry": 0.59}, "Sn1": {"Vzz_1e21_V_per_m2": 12.4, "asymmetry": 0.0}, "Sn2": {"Vzz_1e21_V_per_m2": -17.1, "asymmetry": 0.69}, "B1": {"Vzz_1e21_V_per_m2": -0.18, "asymmetry": 0.0, "Vzz_axis": "along c", "isotope": "11B", "quadrupole_coupling_size_MHz": 0.18, "highest_NQR_line_MHz": 0.09}, "B2": {"Vzz_1e21_V_per_m2": -0.44, "asymmetry": 0.0, "Vzz_axis": "along c", "isotope": "11B", "quadrupole_coupling_size_MHz": 0.428, "highest_NQR_line_MHz": 0.214}}}, "ground_state": {"method": "r²SCAN", "program": "dft", "energy_above_hull_meV_per_atom": 0, "magnetic_order": "none"}, "notes_on_the_results": {"notes": ["By Löwdin's projections, B1's p orbital along the axis of Vzz holds 0.82 electrons, and the two across it 0.83 each on average; B2's p orbital along the axis of Vzz holds 0.87 electrons, and the two across it 0.82 each on average. These counts move charge from anions to cations, so they compare only between sites with like neighbours, and to about 0.03 electron. In our tests an imbalance of under 0.2 electron followed the gradient poorly.", "At Rh, Sn1 and Sn2, a coarser mesh of k-points may change the gradient by up to a quarter, or by 0.04 × 10²¹ V/m² where it is small."]}, "run_times": {"this_property": ["r²SCAN single point with electric field gradients (13 atoms, 1,200 k-points): 16 s on 16 vCPUs (AMD EPYC).", "r²SCAN single point with electric field gradients (13 atoms, 576 k-points): 19 s on 4 vCPUs (AMD EPYC).", "r²SCAN single point (13 atoms, 576 k-points): 36 s on 4 vCPUs (Intel Xeon).", "Together these used 7.9 vCPU-minutes."]}}